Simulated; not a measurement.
{"film": "amorphous In–Sc oxide (In:Sc = 5:1)", "defect": "one added H", "series": "Added H atoms in amorphous In–Sc oxide (In:Sc = 5:1), from site to site", "method": "Plane-wave PAW DFT in our DFT code, at the one k-point (¼, ¼, ¼) and at the film's own fixed lattice. r²SCAN found the structures, with the middle of a smooth cutoff at 330 eV in the searches and then at 540 eV. HSE06, DD-PBE0 and HISS are single points at those structures, at 510 eV. DD-PBE0 has 1/ε∞ = 0.246 of exact exchange, by the film's calculated ε∞, and HISS is a double range-separated hybrid. An even number of electrons was relaxed without spin, and then tested for a lower magnetic state in r²SCAN, but in the hybrids only at saddles with a narrow gap. \"HSE06, relaxed\" is no single point, but has each structure converged again in HSE06. At each charge DFT relaxed starting structures about the site, and for a full shell that stayed there a learned potential proposed more. The lowest form at the site was taken, which needn't be the lowest in the cell. Where hops were searched, it then settled, step by step, into any lower minimum that it reaches with its electrons kept, either over less than 0.2 eV or, if that minimum is no hop away, by a way no higher than its lowest hop. Values are for the settled form unless they say otherwise. H was searched throughout one sphere, of radius 3.5 Å about an O, so its forms lie at different places. At +1 it's a hydroxyl. At −1 it was searched as H⁻ on metal, and separately as a hydroxyl beside two electrons that metals trap within 4.2 Å of the H, and a level takes the lower of those in each method unless it says otherwise. That second search mostly began by drawing two metals together as the O between them made way, or by making room for a lone pair on any Sn, Sb or Ge. It had no learned potential, hops or settling, so how fast its form arises is unknown, and charge 0 wasn't started from it. A formation energy has the Fermi level at the conduction edge, counts O from ½O₂ and H from ½H₂ at rest, and has Kumagai and Oba's correction for a charge's images. A level (q/q′) is the Fermi level at which those charges tie. Levels are counted from the same method's conduction edge in the perfect cell, with its atoms at rest, so a negative one is in the gap and a positive one in the band. That edge is at Γ, from a 2×2×2 mesh. Electrons that spread over more than a quarter of the atoms are the band's, and give no value. Atoms' shares and charges, lengths and harmonic wavenumbers are r²SCAN's. A free energy adds the ideal gas and three modes for each atom that comes or goes, and no other change in the film's vibrations or edges. To see whether the glass itself had relaxed, each full shell's form was undone, with any missing O put back in the best of up to 25 holes. A form one hop away wasn't, and may include such a gain. It's the end of one of the lowest few hops, and others may end lower. A metal counts as bonded to O and to H within 2.65 and 2.45 Å for In and 2.7 and 2.5 Å for Sc. A bond to O is broken or made if it passes that by 0.15 Å on both sides. Coordinates are in Å from the O, the vacant site, the H or the middle of two H.", "film's_making": "The film is modelled by 6 cubic and periodic cells of 150 atoms, with no surface and no hydrogen of their own. They're fully oxidised (In at +3, Sc at +3), so no cation dopes them, and they have no carriers. A learned potential cooled each from a melt, at 30 K/ps from 1,900 to 700 K, at no pressure. Its cations began mixed at random, and cells so small can't show whether they would separate. 2 more of this film's cells were dropped for beginning to crystallise. r²SCAN relaxed the cells to zero pressure, though a cube keeps a shear stress, mostly of 1 to 2 GPa, and aged them: it put a vacancy (neutral, and +2) or a proton at each O, or a hydride beside each metal atom, relaxed, undid that and relaxed again, and kept forms that were over 0.04 eV lower with no O–O or metal–metal bond. A wider search can still find lower ones. A sputtered or ALD film isn't made so, and its structure may differ.", "known_errors": "A random sample of defects was repeated, across some tens of amorphous oxides of In or Sn with various other cations. At the same structures, 34 r²SCAN levels differed in VASP by 0.03 eV, and 70 formation energies by 0.05 (root mean squares; 2 and 4% of the gap). From each method's conduction edge, 136 levels lay on average 0.53 eV higher in r²SCAN than in the RPA with G₀W₀'s edge, and 0.38 higher in HSE06 (20 and 14% of G₀W₀'s gap). DD-PBE0's and HISS's differed from the RPA's by 2 and 4% of it (root mean squares), though their gaps are 19 and 23% wider. None of those was a one-electron level, or that of a hydroxyl's own search. At 16 sites in ten oxides with other cations than In, Ga and Zn, about 50% more starts were added to r²SCAN's search for a hydroxyl at −1. Fourteen kept their energy within 0.05 eV. One came out 0.09 eV higher, and one 0.74 lower, which lowers its level by about a third of r²SCAN's gap. The following tests are of the same methods in amorphous In–Ga–Zn oxides. At 34 sites r²SCAN's search was repeated with twice the effort and another seed. Of their 60 forms, 49 kept their energy within 0.05 eV. Seven came out lower, by up to 0.4 eV (about 30% of r²SCAN's gap), and four higher, by up to 0.75. Forms in five compositions were relaxed again in cells eight times as large, in r²SCAN at the lower cutoff and with no new search. Some bare vacancies then gave their electrons to the band, and fell by 0.4 to 1.5 eV (30% of r²SCAN's gap or more), so the small cell can hold forms that a film wouldn't. They were all three neutral ones whose filled level lay within 0.3 eV of the conduction edge, three of 13 from there to 0.7, and seven of nine at +1 within 0.6, but none of 13 deeper forms. With electrons kept at the defect, 39 levels moved by 0.05 eV (root mean square; 4% of that gap), and 81 formation energies by 0.06, but 20 others, in which more than five atoms move over 0.5 Å, by 0.18 (15%). Those tests were made before the hydroxyl was searched at −1. With about twice the starts its energy stayed within 0.05 eV at 17 of 24 sites, fell at six, by up to 0.3 eV (about 25% of r²SCAN's gap), and rose at one, by 0.4. A site then also starts from the whole cell's other minima, which lowered about one in eight, by a median of 0.3 eV and up to 1.2. Others may be missed by as much. In cells eight times as large, 20 forms with two electrons trapped beside one H were relaxed again too. Five of the nine whose filled level lay over r²SCAN's conduction edge or within 0.3 eV of it gave them to the band, but none of 11 deeper ones. With their electrons kept, their levels moved by 0.05 eV (root mean square; 3% of r²SCAN's gap). With the hydroxyl, 13 r²SCAN levels differed in VASP by 0.02 eV (2% of the gap), and 11 lay on average 0.57 eV over the RPA's, HSE06's 0.36 over, DD-PBE0's 0.04 under and HISS's 0.06 over (19, 12, 1 and 2% of G₀W₀'s gap). The correction for images puts its whole charge at the H, which by a model of two point charges lowers its level by about 0.02 eV.", "lab_check": "Nothing that this method gives for defects in this film has been checked against measurements. Against six measured amorphous oxides with Sn or Mg, HSE06's gaps were on average 31% too narrow, and HISS's and DD-PBE0's 12 and 15% off (root mean squares). What follows is of the same method in oxides of In, Ga and Zn alone. We found no measured thermodynamic level or formation energy of this defect in an amorphous film, so those and their trends with composition are unchecked. r²SCAN and HSE06 make H a shallow donor in crystalline ZnO, In₂O₃ and β-Ga₂O₃, as H or muonium is observed to be, while DD-PBE0 and HISS put its (+1/−1) level 0.3 eV under β-Ga₂O₃'s conduction edge. In dense amorphous InGaZnO₄ each method makes the lowest H⁺ stabler than the lowest H⁻ up to the conduction edge, in all eight cells, and in HSE06 no neutral atom was stable at any of 58 sites, as measured carriers and muons imply. A hydroxyl beside two trapped electrons, which was searched after that check, is stabler than the cell's lowest H⁺ at the edge in one of them in DD-PBE0 and HISS, and in none in r²SCAN or HSE06. With no bar set, H⁻'s filled level there (at the 50 or so sites where it stood out from the valence band) was on average 27% shallower in HSE06 than a measured state that grows with H but may be OH's, and 3 to 6% deeper in HISS and DD-PBE0. Five of hydrogen's harmonic wavenumbers in crystalline ZnO and In₂O₃ were 5.3% from measured ones in r²SCAN (root mean square, with the stretches' anharmonicity taken out), which just misses our bar of 5%. HSE06's gap of amorphous InGaZnO₄ is 21% under measured ones, and DD-PBE0's and HISS's are 8 to 9% over.", "cell": {"atoms": "In50 Sc10 O90", "side_Å": 12.51, "film's_density_g/cm³": 6.45}, "site": "cell 2, site 81, an O that was chosen at random, apart from its cell's others", "cell's_gap_eV": {"r²SCAN": 1.54, "HSE06": 2.46, "DD-PBE0": 3.12, "HISS": 3.33, "HSE06, relaxed": 2.5}, "calculated_static_permittivity_in_the_correction": 18.0, "charges": [{"charge": "+1", "starting_structures": "50, of which 9 went to another place or bonding", "hydrogen_is": "a hydroxyl", "hydrogen": [{"nearest_O_Å": 0.996, "next_O_Å": 1.71, "between_those_O_Å": 2.7, "nearest_O's_metals": "Sc at 2.17 Å (6 O), In at 2.22 Å (6 O), In at 2.35 Å (5 O)", "Bader_charge_e": 0.59}], "from_the_chosen_site_Å": 4.2, "film's_change": {"furthest_move": "O by 0.24 Å"}, "atoms_within_3.5_Å_xyz": "H 0.00 0.00 0.00; O 0.53 0.19 0.82; O -0.84 -0.34 -1.44; Sc -0.77 -1.00 2.08; In 1.32 -0.48 -2.16; In 1.10 2.30 0.41; O 1.10 1.73 -1.69; In -1.07 1.77 -1.74; O -2.08 0.59 1.89; In 2.47 -1.11 1.04; O 2.82 -0.26 -0.73; O -1.15 2.91 -0.01; In -2.22 -1.99 -1.03; O 0.07 -3.08 0.79; O -2.28 -1.96 1.13; O 1.30 -1.59 2.73", "H's_wavenumbers_cm⁻¹": [3081, 1179, 957], "formation_energy_eV": {"r²SCAN": -0.78, "HSE06": -0.68, "DD-PBE0": -0.39, "HISS": -0.37, "HSE06, relaxed": -0.66}, "of_which_the_images'_correction_in_r²SCAN_eV": 0.08}, {"charge": "0", "searched_without": "any start from the hydroxyl beside trapped electrons, which with one electron may be a form too, and the lowest", "starting_structures": "2, of which 2 gave electrons to the conduction band", "no_form": "r²SCAN found none here, and the hybrids weren't tried."}, {"charge": "−1", "searched_as": "H⁻ on metal", "starting_structures": "45, of which 6 went to another place or bonding and 11 gave electrons to the conduction band", "hydrogen_is": "H on metal", "hydrogen": [{"nearest_O_Å": 2.493, "its_metals": "In at 1.82 Å (5 O), In at 2.32 Å (6 O), In at 2.40 Å (5 O)", "Bader_charge_e": -0.46}], "from_the_chosen_site_Å": 2.27, "film's_change": {"furthest_move": "O by 0.45 Å", "bonds_broken": "1 In–O", "bonds_made": "1 In–O"}, "atoms_within_3.5_Å_xyz": "H 0.00 0.00 0.00; In -0.15 -0.97 -1.54; In -0.99 0.74 1.95; In 1.83 1.55 0.10; O -1.45 -1.41 1.45; O -2.13 1.32 0.26; O 1.69 0.69 -1.75; O 2.46 -0.37 0.95; In 0.58 -2.19 1.55; O 0.99 1.74 1.97; O 0.38 -2.79 -0.42; O 0.52 3.05 -0.72; O -2.07 -1.79 -1.67; O 0.62 -0.74 3.14; O -0.64 0.32 -3.25", "H's_wavenumbers_cm⁻¹": [1382, 916, 658], "highest_filled_Kohn–Sham_level_with_over_8%_on_H,_where_near_or_over_the_valence_edge_eV": {"r²SCAN": -1.31, "HSE06": -2.1, "DD-PBE0": -2.76, "HISS": -2.88, "HSE06, relaxed": -2.21}, "formation_energy_eV": {"r²SCAN": 1.07, "HSE06": 0.9, "DD-PBE0": 0.59, "HISS": 0.47, "HSE06, relaxed": 0.86}, "of_which_the_images'_correction_in_r²SCAN_eV": 0.08, "to_add_for_a_free_energy_eV": {"for its H, against 0.05 bar of H₂": {"100 °C": 0.3, "250 °C": 0.42}}}, {"charge": "−1", "searched_as": "a hydroxyl beside two trapped electrons", "starting_structures": "92, of which 43 gave electrons to the conduction band, 10 went to another place or bonding and 2 trapped their charge elsewhere in the film", "hydrogen_is": "a hydroxyl", "hydrogen": [{"nearest_O_Å": 0.978, "next_O_Å": 1.79, "between_those_O_Å": 2.68, "nearest_O's_metals": "In at 2.17 Å (6 O), Sc at 2.18 Å (6 O), In at 2.57 Å (5 O)", "Bader_charge_e": 0.58}], "trapped_electrons": {"of_the_highest_filled_level": "In with 5 O has 24% (and gains 0.70 e), In with 5 O has 14% (and gains 0.41 e)", "closest_of_those_metals": "In–In at 2.88 Å, against 3.39 in the perfect film"}, "from_the_chosen_site_Å": 2.72, "film's_change": {"furthest_move": "O by 2.70 Å", "move_over_0.5_Å": "15 O and 3 In", "bonds_broken": "14 In–O and 2 Sc–O", "bonds_made": "10 In–O and 1 Sc–O"}, "atoms_within_3.5_Å_xyz": "H 0.00 0.00 0.00; O -0.80 -0.05 -0.56; O 1.67 -0.52 0.36; In 0.88 -1.82 -1.38; In -0.62 1.83 -1.63; O -0.18 -2.49 0.46; In 0.91 -1.52 2.02; Sc -2.18 -1.62 0.06; O 1.06 1.81 1.92; In 2.38 1.63 0.36; O 1.39 2.24 -1.35; O -1.67 2.54 0.18; O -2.29 -1.48 2.06; In -0.87 2.60 2.09", "H's_wavenumbers_cm⁻¹": [3432, 1108, 739], "trapped_electrons'_Kohn–Sham_level_eV": {"r²SCAN": -0.62, "HSE06": -1.15, "DD-PBE0": -1.79, "HISS": -1.66, "HSE06, relaxed": -1.22}, "formation_energy_eV": {"r²SCAN": 0.28, "HSE06": 0.25, "DD-PBE0": -0.06, "HISS": 0.14, "HSE06, relaxed": 0.22}, "of_which_the_images'_correction_in_r²SCAN_eV": 0.04, "relaxed_at_+1,_in_r²SCAN_at_the_lower_cutoff": {"over_the_form_given_at_+1_eV": 1.02, "film's_furthest_atom_from_its_first_place_Å": 2.67}}], "level_(+1/−1)_from_the_conduction_edge_eV": {"r²SCAN": 0.53, "HSE06": 0.47, "DD-PBE0": 0.16, "HISS": 0.26, "HSE06, relaxed": 0.44}, "that_level_with_each_form_at_−1_eV": {"searched as H⁻ on metal": {"r²SCAN": 0.92, "HSE06": 0.79, "DD-PBE0": 0.49, "HISS": 0.42, "HSE06, relaxed": 0.76}, "searched as a hydroxyl beside two trapped electrons": {"r²SCAN": 0.53, "HSE06": 0.47, "DD-PBE0": 0.16, "HISS": 0.26, "HSE06, relaxed": 0.44}}, "stable_charge_at_the_conduction_edge,_before_any_hop": {"r²SCAN": "+1", "HSE06": "+1", "DD-PBE0": "+1", "HISS": "+1", "HSE06, relaxed": "+1"}, "those_methods_agree_on_it": true, "notes": ["At charge +1, it settled outside the places or the bonding that were searched, and the values are for where it went.", "In the second form at −1, the film doesn't go back once the defect is undone, but in r²SCAN stays 0.83 eV over where it began."], "note_on_the_runs": "A run of rough relaxations has up to four, with the time of all and the steps of the longest.", "run_times": ["rough r²SCAN relaxations of a search, in our DFT code, 57 runs (150 to 151 atoms): 54 to 1,682 s each on 4 vCPUs (AMD EPYC, Intel Xeon).", "relaxations with a learned potential, and not DFT, 2 runs (151 atoms): 5 to 6 s each on one shared H100.", "r²SCAN relaxation and single point, in our DFT code, 5 runs (150 to 151 atoms): 165 to 638 s each on 8 vCPUs (AMD EPYC, Intel Xeon).", "single points in HSE06, DD-PBE0, HISS, with the search for lower states, in our DFT code, 3 runs (151 atoms): 40 to 56 s each on one H100.", "HSE06 relaxation and single point, in our DFT code, 3 runs (151 atoms): 23 to 25 s each on one H100.", "r²SCAN force constants by finite differences, in our DFT code, 3 runs (151 atoms): 205 to 388 s each on 8 vCPUs (AMD EPYC, AMD EPYC 9755).", "the molecule H₂ in each method, in our DFT code (2 atoms): 141 s on 8 vCPUs (AMD EPYC).", "single points in HSE06, DD-PBE0, HISS, with the search for lower states, in our DFT code (150 atoms): 996 s on 16 vCPUs (Intel Xeon).", "HSE06 relaxation and single point, in our DFT code (150 atoms): 618 s on 16 vCPUs (Intel Xeon).", "single points in r²SCAN, HSE06, DD-PBE0, HISS, with the search for lower states, in our DFT code (150 atoms): 2,253 s on 32 vCPUs (AMD EPYC).", "single points in HSE06, with the search for lower states, in our DFT code (150 atoms): 36 s on one H100."]}